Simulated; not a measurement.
{"title": "On bare rutile TiO₂(110), one Ti atom takes 4 OCH₃", "sort": "removal by an acid", "process": "A model of a step in thermal atomic layer etching. Materials and reagents are varied systematically, so this pair needn't be a known or workable etch.", "surface": "bare rutile TiO₂(110). The reacting atom is one of the top Ti atoms, chosen for its low coordination. It starts with 5 O as neighbours.", "notation": "Each energy is that of its equation's right side less the left, so it's negative where energy is released. What isn't in square brackets is a gas.", "series": [{"series": "On oxides, a metal atom takes 4 OCH₃", "what_changes": "the surface", "here": "bare rutile TiO₂(110)"}, {"series": "On the (110) face of a rutile dioxide, a metal atom takes 4 OCH₃", "what_changes": "the compound", "here": "TiO₂"}, {"series": "On bare rutile TiO₂(110), one Ti atom takes 4 of an anionic ligand", "what_changes": "the ligand", "here": "OCH₃"}, {"series": "On bare rutile TiO₂(110), one Ti atom takes one OCH₃ after another", "what_changes": "their number", "here": 4}, {"series": "On oxides, a metal atom takes as many OCH₃ as its valence", "what_changes": "the surface", "here": "bare rutile TiO₂(110)"}], "method": {"slab": "The slab was cut from the bulk crystal, with 3 trilayers, of which the lowest is held. Its back has split water, which stands in for the crystal below. For this record DFT relaxed all but the 54 held atoms of the slab's 126 (Ti₃₆H₁₂O₇₈), in a periodic cell of 10.97 by 10.97 Å at 72° (1.15 nm²) that is 30 Å high.", "dft": "Plane-wave PAW DFT in our DFT code, with a cutoff of 570 eV (around which the plane waves fade out), the Γ point alone, Gaussian smearing of 0.02 eV and a dipole correction. Each gas is one molecule in a box, at the same cutoff. Structures were converged on r²SCAN+rVV10's own forces, to 0.03 eV/Å unless a doubt says otherwise, by our optimiser, in which a learned potential only chooses the next point. Each energy is then a single point with a search for lower electronic states, magnetic ones included. The values in HSE06-D3(BJ), rev-vdW-DF2, RPBE and ωB97M-V are such single points on r²SCAN+rVV10's structures, and not those methods' own minima or saddles. RPBE has no dispersion term, so can put a state that dispersion binds, as it does a large adsorbed molecule, far too high.", "search": "Each changed surface was searched with the potential PET-MAD-S 1.6, learned from r²SCAN without spin, with D3(BJ) added, in 576 to 672 relaxations from random starts, short hot dynamics, ligands placed anew, hops of anions and hops of protons. Only forms in which every ligand is whole and bonded to the reacting atom, and no other metal atom has moved by over 1.6 Å, were counted. Those counts include a deeper search, from new starts and with more moves of anions, for the surface with 3 OCH₃ on its Ti atom and 3 H on its O atoms, the surface with 4 OCH₃ on its Ti atom and 4 H on its O atoms and the surface without its Ti atom and with 4 H in its place. The vacancy was also searched without the limit on moves, which gained 0.1 eV at most. Molecules' shapes and spins were searched with the learned potential OrbMol-v2. DFT relaxed the lowest one or few of each, and its own lowest is given. A lower form may exist.", "crystal": "The bulk crystal is TiO₂ in the space group P4_2/mnm, relaxed in r²SCAN+rVV10, with a 4×4×7 mesh of k-points."}, "known_errors": ["This sort missed our check against whether acetylacetone etches oxide powders continuously, a little or not at all, which tests only an order. Over 9 cases, the energy of an atom's whole removal from one flat face in r²SCAN+rVV10 put 7 of 20 like pairs (35%) in the measured order, where the mark was 75% and chance gives 50%. So these energies alone don't tell which oxides an acid etches. No other acid was tested. Split afterwards, 4 of 6 pairs of one valence were right, but only 3 of the other 14. The likely reason is that these energies lack the entropy of the gas that is used up, and so favour a metal that takes more ligands.", "A search with twice the effort and another seed led DFT to a form of one of the changed surfaces over 0.1 eV lower in 11 of 46 repeated cases (by up to 1.33 eV). Those repeats were made without any deeper search. On halides, slabs with 1.5 to 2.1 times the atoms changed 12 cases' energies by 0.076 eV on average (2.1% of their mean size), and by at most 0.22. VASP, on the same structures and where it found the same total moments, changed 26 cases' energies by 0.035 eV on average (1.3% of their mean size), and by at most 0.18. A finer k-mesh changed 24 cases' energies by 0.007 eV on average (0.2% of their mean size), and by at most 0.08.", "With two or more ligands on the atom, one search alone can miss a far lower form. ", "Molecules and crystals passed our check of the changes between like cases, against measured or tabulated enthalpies, which include the vibrations that these energies lack. r²SCAN+rVV10's mean errors, with their shares of the enthalpies' mean size, were 0.17 eV (5%) for 19 sublimations of halides, 0.10 eV (9%) for 13 gaseous dimers and adducts, 0.31 eV (33%) for 9 gas reactions that each exchange two to four F for Cl (half of it from InF₃ alone) and 0.33 eV (35%) for 4 reactions that form gaseous acetylacetonates. In the first two groups its values mostly lie above the enthalpies. On r²SCAN+rVV10's structures the four shares were 4, 8, 50 and 52% in HSE06-D3(BJ); 11, 10, 39 and 46% in rev-vdW-DF2; 43, 42, 41 and 53% in RPBE; 4, 5, 35 and 24% in ωB97M-V.", "Energies are electronic ones, extrapolated to no smearing, with no zero-point, thermal or entropy terms and no spin–orbit coupling. They hold for this slab and coverage, and the slab's size wasn't varied for this case.", "These are differences between minima. No barrier was calculated, nor any decomposition of the ligands, and each gas is the one written molecule, though some would condense or form larger ones."], "doubts": ["Some of these results are doubtful; see the notes after them."], "values": [{"quantity": "energy to take up the last ligand from its acid", "definition": "[the surface with 3 OCH₃ on its Ti atom and 3 H on its O atoms] + CH₃OH → [the surface with 4 OCH₃ on its Ti atom and 4 H on its O atoms]", "eV": {"r²SCAN+rVV10": -0.82, "HSE06-D3(BJ)": -0.75, "rev-vdW-DF2": -0.67, "RPBE": 0.23, "ωB97M-V": -0.81}, "agreement": "The 4 methods with dispersion agree on the sign, and span 0.15 eV, or 18% of r²SCAN+rVV10's value. RPBE, without dispersion, has the opposite sign to r²SCAN+rVV10."}, {"quantity": "energy for the atom to leave with its ligands", "definition": "[the surface with 4 OCH₃ on its Ti atom and 4 H on its O atoms] → [the surface without its Ti atom and with 4 H in its place] + Ti(OCH₃)₄", "eV": {"r²SCAN+rVV10": 3.3, "HSE06-D3(BJ)": 3.33, "rev-vdW-DF2": 2.74, "RPBE": 0.09, "ωB97M-V": 3.34}, "agreement": "The 4 methods with dispersion agree on the sign, and span 0.60 eV, or 18% of r²SCAN+rVV10's value. RPBE, without dispersion, has the same sign as r²SCAN+rVV10."}, {"quantity": "energy of the whole removal from this site", "definition": "[the starting surface] + 4 CH₃OH → [the surface without its Ti atom and with 4 H in its place] + Ti(OCH₃)₄", "eV": {"r²SCAN+rVV10": -0.98, "HSE06-D3(BJ)": -0.62, "rev-vdW-DF2": -0.92, "RPBE": -0.52, "ωB97M-V": -0.91}, "agreement": "The 4 methods with dispersion agree on the sign, and span 0.36 eV, or 37% of r²SCAN+rVV10's value. RPBE, without dispersion, has the same sign as r²SCAN+rVV10."}, {"quantity": "energy of the whole removal from the bulk crystal", "definition": "[one Ti atom's share of the bulk crystal] + 4 CH₃OH → Ti(OCH₃)₄ + 2 H₂O", "eV": {"r²SCAN+rVV10": 0.9, "HSE06-D3(BJ)": 1.09, "rev-vdW-DF2": 0.58, "RPBE": -0.09, "ωB97M-V": 1.0}, "agreement": "The 4 methods with dispersion agree on the sign, and span 0.51 eV, or 57% of r²SCAN+rVV10's value. RPBE, without dispersion, has the opposite sign to r²SCAN+rVV10."}], "notes": ["In the search for the surface with 3 OCH₃ on its Ti atom and 3 H on its O atoms, the learned potential met a form 0.56 eV below its own lowest, in which a ligand was no longer bonded to the reacting atom, and which DFT didn't calculate. That form was passed over, so the state may be metastable.", "With 3 OCH₃, the Ti atom has moved 5.2 Å from its site, and is already partly removed.", "In the search for the surface with 4 OCH₃ on its Ti atom and 4 H on its O atoms, the learned potential met a form 0.40 eV below its own lowest, in which a ligand was no longer bonded to the reacting atom, and which DFT didn't calculate. That form was passed over, so the state may be metastable.", "With 4 OCH₃, 1 of the surface's own O has changed site. That state's energy includes this, on which the methods can differ much.", "With 4 OCH₃, the Ti atom has moved 5.3 Å from its site, and is already partly removed."], "states": {"about": "All of these are r²SCAN+rVV10's, unless a key names another method. An atom's number is its place in the cell, and a bonded neighbour is any atom within about 1.3 times the sum of the covalent radii. A slab's gap and edges are those of the whole thin slab at its k-points, surface states and underside included, so they aren't the material's own. Where a molecule has no bound empty level, its LUMO is a state of its box. The dipole is the whole cell's, and is positive where its positive end is on top. Numbers differ from state to state. Positions are those of the reacting atom, its ligands and their bonded neighbours, or of the atoms around a vacancy, with the vacuum along +z.", "each": [{"state": "the starting surface", "formula": "Ti₃₆H₁₂O₇₈", "bonded_neighbours_Å": {"Ti98": "O86 1.79, O110 1.94, O109 1.94, O119 1.94, O118 1.94"}, "bonds_that_tie_it_to_the_surface_Å": {"Ti98": [1.79, 1.94, 1.94, 1.94, 1.94]}, "bader_charges_e": {"Ti98": 2.33}, "gap_eV": {"r²SCAN+rVV10": 2.27, "HSE06-D3(BJ)": 3.43}, "band_edges_from_the_vacuum_eV": {"r²SCAN+rVV10": {"highest_filled": -7.53, "lowest_empty": -5.26}, "HSE06-D3(BJ)": {"highest_filled": -8.27, "lowest_empty": -4.84}}, "dipole_e_Å": -0.52, "positions_Å": "O86 2.40 1.74 12.84; Ti98 2.40 1.73 14.64; O109 0.49 1.84 14.97; O110 2.87 3.58 14.97; O118 1.93 -0.13 14.95; O119 4.31 1.62 14.95"}, {"state": "the surface with 3 OCH₃ on its Ti atom and 3 H on its O atoms", "formula": "Ti₃₆C₃H₂₄O₈₁", "other_starts_relaxed_by_dft_lie_higher_by_eV": [0.13, 0.37, 0.68, 0.76, 0.76, 0.82], "bonded_neighbours_Å": {"Ti98": "O128 1.77, O126 1.97, O139 1.98, O133 1.98, O121 2.00, O114 2.08", "H127": "O122 0.96", "H138": "O109 0.98", "H144": "O119 0.97"}, "bonds_that_tie_it_to_the_surface_Å": {"Ti98": [1.97, 2.0, 2.08]}, "ligands'_bonds_to_metal_atoms_Å": ["OCH₃: O128–Ti98 1.77", "OCH₃: O133–Ti97 2.04, O133–Ti98 1.98", "OCH₃: O139–Ti98 1.98, O139–Ti102 2.06"], "rise_from_its_starting_place_Å": 2.18, "bader_charges_e": {"Ti98": 2.33, "O128": -1.13, "O133": -1.18, "O139": -1.18, "sum over the ligands": -1.65}, "gap_eV": {"r²SCAN+rVV10": 2.24, "HSE06-D3(BJ)": 3.4}, "dipole_e_Å": 0.4}, {"state": "the surface with 4 OCH₃ on its Ti atom and 4 H on its O atoms", "formula": "Ti₃₆C₄H₂₈O₈₂", "other_starts_relaxed_by_dft_lie_higher_by_eV": [0.53, 0.58, 0.63, 0.67, 0.73], "bonded_neighbours_Å": {"Ti98": "O141 1.78, O134 1.90, O126 1.94, O146 2.00, O114 2.00, O129 2.22", "H127": "O119 0.97", "H128": "O109 0.98", "H139": "O121 0.99", "H140": "O121 0.96"}, "bonds_that_tie_it_to_the_surface_Å": {"Ti98": [1.94, 2.0]}, "ligands'_bonds_to_metal_atoms_Å": ["OCH₃: O129–Ti98 2.22, O129–Ti103 2.23, O129–Ti108 2.19", "OCH₃: O134–Ti98 1.90, O134–Ti102 2.11", "OCH₃: O141–Ti98 1.78", "OCH₃: O146–Ti97 2.02, O146–Ti98 2.00"], "rise_from_its_starting_place_Å": 2.2, "bader_charges_e": {"Ti98": 2.32, "O129": -1.23, "O134": -1.17, "O141": -1.15, "O146": -1.18, "sum over the ligands": -2.32}, "gap_eV": {"r²SCAN+rVV10": 2.24, "HSE06-D3(BJ)": 3.4}, "band_edges_from_the_vacuum_eV": {"r²SCAN+rVV10": {"highest_filled": -5.79, "lowest_empty": -3.55}, "HSE06-D3(BJ)": {"highest_filled": -6.52, "lowest_empty": -3.13}}, "dipole_e_Å": 0.59, "positions_Å": "Ti97 0.16 0.00 14.80; Ti98 -2.26 0.35 16.84; Ti102 -2.30 -1.84 14.68; Ti103 -0.60 3.63 14.84; Ti108 -3.24 1.86 14.61; O109 0.43 1.94 14.71; O114 -1.94 0.16 14.87; O119 -6.46 1.64 15.20; O121 -4.10 5.71 16.91; O126 -4.01 0.77 16.12; H127 -7.40 1.42 15.31; H128 1.27 2.11 14.24; O129 -1.89 2.45 16.22; C130 -2.25 3.26 17.36; H131 -2.21 4.31 17.11; H132 -3.26 3.00 17.70; H133 -1.53 3.06 18.17; O134 -2.45 -1.54 16.77; C135 -3.09 -2.41 17.68; H136 -2.68 -3.41 17.57; H137 -2.94 -2.05 18.70; H138 -4.17 -2.43 17.47; H139 -4.67 6.52 16.81; H140 -4.68 5.05 17.32; O141 -2.44 0.60 18.60; C142 -2.57 0.86 19.96; H143 -3.62 0.81 20.25; H144 -2.00 0.14 20.54; H145 -2.19 1.87 20.18; O146 -0.27 0.26 16.75; C147 0.66 0.87 17.64; H148 1.61 0.34 17.58; H149 0.81 1.92 17.35; H150 0.27 0.82 18.66"}, {"state": "CH₃OH", "formula": "CH₄O", "bonded_neighbours_Å": {"H1": "O2 0.96"}, "bader_charges_e": {"H1": 0.56, "O2": -1.11}}, {"state": "the surface without its Ti atom and with 4 H in its place", "formula": "Ti₃₅H₁₆O₇₈", "other_starts_relaxed_by_dft_lie_higher_by_eV": [0.09, 0.17], "bonded_neighbours_Å": {"H126": "O121 0.96", "H127": "O108 0.97", "H128": "O118 0.97", "H129": "O122 0.96", "O86": "Ti68 1.83, Ti67 1.84", "O108": "H127 0.97, Ti97 1.98, Ti102 2.01", "O118": "H128 0.97, Ti98 1.96, Ti106 2.03", "O117": "Ti97 1.78, Ti105 1.89", "O109": "Ti98 1.80, Ti103 1.87"}, "gap_eV": {"r²SCAN+rVV10": 2.26, "HSE06-D3(BJ)": 3.42}, "dipole_e_Å": -0.21, "positions_Å": "O86 13.35 1.75 12.79; O108 11.35 1.88 14.92; O109 13.93 3.82 14.98; O117 12.80 -0.29 14.98; O118 15.39 1.63 15.00; O121 11.47 4.34 16.12; O122 13.82 6.12 16.15; H126 11.93 3.75 16.74; H127 12.23 2.10 14.55; H128 14.45 1.39 14.95; H129 13.35 6.72 16.75"}, {"state": "Ti(OCH₃)₄", "formula": "TiC₄H₁₂O₄", "bonded_neighbours_Å": {"Ti1": "O2 1.80, O7 1.80, O12 1.80, O17 1.80"}, "bader_charges_e": {"Ti1": 2.26, "O2": -1.17, "O7": -1.17, "O12": -1.17, "O17": -1.17}, "homo_lumo_gap_eV": {"r²SCAN+rVV10": 4.89, "HSE06-D3(BJ)": 6.18}, "positions_Å": "Ti1 9.00 8.98 8.50; O2 7.82 8.08 9.52; C3 7.38 6.79 9.82; H4 7.59 6.55 10.87; H5 6.31 6.71 9.65; H6 7.89 6.04 9.19; O7 10.15 9.93 9.52; C8 10.57 11.23 9.78; H9 10.09 11.95 9.11; H10 10.33 11.51 10.81; H11 11.66 11.31 9.65; O12 9.94 7.79 7.51; C13 11.25 7.35 7.29; H14 11.31 6.27 7.46; H15 11.54 7.56 6.25; H16 11.96 7.85 7.96; O17 8.09 10.12 7.43; C18 6.79 10.54 7.14; H19 6.72 11.63 7.25; H20 6.52 10.28 6.12; H21 6.06 10.08 7.82"}, {"state": "H₂O", "formula": "H₂O", "bonded_neighbours_Å": {"H1": "O2 0.96"}, "bader_charges_e": {"H1": 0.57, "O2": -1.14}}]}, "notes_on_the_results": {"doubts": ["Binding on this face swings with the number of layers. On the bare slab, split water is bound about 0.1 eV (8%) more strongly than the mean for six and seven layers, and NH₃ within 2% of it. The slab's highest filled level lies in its lower half, about 0.3 eV inside the upper half's gap."]}, "run_times": ["r²SCAN+rVV10 relaxation in our DFT code, with the learned potential PET-MAD choosing the steps, 20 runs (126 to 150 atoms): 40 to 318 s each on 16 vCPUs (AMD EPYC, Intel Xeon).", "r²SCAN+rVV10 single point in our DFT code, with a search for lower electronic states, 20 runs (126 to 150 atoms): 74 to 366 s each on 16 vCPUs (AMD EPYC, Intel Xeon, Intel Xeon Platinum 8488C).", "search for low forms with the learned potential PET-MAD and D3(BJ), 11 runs (129 to 150 atoms): 1,900 to 6,367 s each on 16 vCPUs (AMD EPYC, Intel Xeon).", "search for low forms with the learned potential PET-MAD and D3(BJ) (126 atoms): 2,694 s on 32 vCPUs (AMD EPYC).", "rev-vdW-DF2 single point in our DFT code, with a search for lower electronic states, 5 runs (126 to 150 atoms): 41 to 140 s each on 16 vCPUs (AMD EPYC, Intel Xeon).", "RPBE single point in our DFT code, with a search for lower electronic states, 5 runs (126 to 150 atoms): 26 to 109 s each on 16 vCPUs (AMD EPYC, Intel Xeon).", "HSE06-D3(BJ) single point in our DFT code, with a search for lower electronic states, 3 runs (126 to 129 atoms): 18 to 21 s each on one H200.", "ωB97M-V single point in our DFT code, with a search for lower electronic states, 3 runs (126 to 150 atoms): 35 to 44 s each on one H100.", "HSE06-D3(BJ) single point in our DFT code, with a search for lower electronic states, 2 runs (144 to 150 atoms): 20 to 22 s each on one H100.", "search for a molecule's low forms with the learned potential OrbMol-v2, 3 runs (3 to 21 atoms): 8 to 144 s each on 8 vCPUs (AMD EPYC, Intel Xeon).", "r²SCAN+rVV10 relaxation of a molecule in our DFT code, with the learned potential OrbMol-v2 choosing the steps, 3 runs (3 to 21 atoms): 14 to 69 s each on 16 vCPUs (AMD EPYC, Intel Xeon).", "r²SCAN+rVV10 single point of a molecule in our DFT code, with a search for lower electronic states, 2 runs (3 to 6 atoms): 32 to 38 s each on 8 vCPUs (AMD EPYC).", "rev-vdW-DF2 single point of a molecule in our DFT code, with a search for lower electronic states, 2 runs (3 to 6 atoms): 18 to 20 s each on 8 vCPUs (AMD EPYC).", "RPBE single point of a molecule in our DFT code, with a search for lower electronic states, 2 runs (3 to 6 atoms): 11 to 15 s each on 8 vCPUs (AMD EPYC).", "HSE06-D3(BJ) single point of a molecule in our DFT code, with a search for lower electronic states, 2 runs (3 to 6 atoms): 20 to 24 s each on 8 vCPUs (AMD EPYC).", "ωB97M-V single point of a molecule in our DFT code, with a search for lower electronic states, 2 runs (3 to 6 atoms): 66 to 80 s each on 8 vCPUs (AMD EPYC).", "ωB97M-V single point in our DFT code, with a search for lower electronic states, 2 runs (129 atoms): 35 to 38 s each on one H200.", "r²SCAN+rVV10 single point of a molecule in our DFT code, with a search for lower electronic states (21 atoms): 61 s on 16 vCPUs (Intel Xeon).", "rev-vdW-DF2 single point of a molecule in our DFT code, with a search for lower electronic states (21 atoms): 43 s on 16 vCPUs (Intel Xeon).", "RPBE single point of a molecule in our DFT code, with a search for lower electronic states (21 atoms): 16 s on 16 vCPUs (AMD EPYC).", "HSE06-D3(BJ) single point of a molecule in our DFT code, with a search for lower electronic states (21 atoms): 60 s on 16 vCPUs (Intel Xeon).", "ωB97M-V single point of a molecule in our DFT code, with a search for lower electronic states (21 atoms): 196 s on 16 vCPUs (Intel Xeon).", "r²SCAN+rVV10 single point of the bulk crystal in our DFT code, with a search for lower electronic states (6 atoms): 6 s on 16 vCPUs (AMD EPYC).", "rev-vdW-DF2 single point of the bulk crystal in our DFT code, with a search for lower electronic states (6 atoms): 5 s on 16 vCPUs (AMD EPYC).", "RPBE single point of the bulk crystal in our DFT code, with a search for lower electronic states (6 atoms): 4 s on 16 vCPUs (AMD EPYC).", "HSE06-D3(BJ) single point of the bulk crystal in our DFT code, with a search for lower electronic states (6 atoms): 14 s on one H100.", "ωB97M-V single point of the bulk crystal in our DFT code, with a search for lower electronic states (6 atoms): 13 s on one H200."]}